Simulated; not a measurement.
{"formula": "AgBiGeTe3", "space_group": "P2_1/m", "property": "orbital make-up of the electronic states", "method": {"name": "r²SCAN+rVV10, with Löwdin's projections of the states", "program": "our DFT code", "known_error": "In our tests on 61 crystals, our DFT code and VASP agreed within 0.05 eV on a centre and 1 point on a share nine times in ten, but another choice of orbitals often changes a share by 10 to 60% of itself, and typically moves a centre by 0.1 eV, or by 0.3 for an early metal's d and 0.7 for a metal's p."}, "notes": ["Our DFT code projects the states on free atoms' orbitals, made orthogonal by Löwdin's method, and our own script averages over energy, so counts and shares are approximate.", "A shell's centre is the mean energy of the middle 80% of its filled states, over all its element's atoms, and its marks are the means around their 10% and 90% points. Its count includes its share of the bonds, so a formally empty shell has one too.", "Energies are from the Fermi level, and states are counted down to −12 eV, or −17 for Bi 6s, Bi 6p, Ge 4s, Ge 4p, Te 5s and Te 5p. A shell may have gaps between its marks, so its centre is a mean and needn't be a level. Weight in a distant band can pull a mark far out, and the centre too.", "Densities of states are of both spins, and are converged to about 5%, except beside narrow peaks and in dips. Those at the Fermi level are averaged over about 0.1 eV, so beside a steep edge they take in its tail.", "The rest of the states lies in shells that aren't named, such as most elements' outer s, or in no orbital, as between the atoms. Most metals' empty p shells aren't projected on, so their neighbours' counts and shares take in part of that weight.", "These states are calculated without spin–orbit coupling, which would split Bi 6p and Te 5p.", "The remaining notes are on the crystal's structure and ground state.", "r²SCAN+rVV10 puts Cu's and Ag's filled d levels too high, so such a compound's gap is typically 0.6 to 1.1 eV too narrow, and can close."], "caution": "The crystal's structure or ground state is in some doubt; see the notes after the results.", "structure": {"cell": {"a": 8.712, "b": 4.192, "c": 9.696, "beta": 103.05}, "sites": [["Ag", "2e", 0.0725, 0.25, 0.087], ["Bi", "2e", 0.2142, 0.25, 0.7591], ["Ge", "2e", 0.6834, 0.25, 0.6228], ["Te", "2e", 0.1022, 0.25, 0.3791], ["Te", "2e", 0.5657, 0.25, 0.3314], ["Te", "2e", 0.7305, 0.25, 0.9908]], "relaxed_in": "r²SCAN+rVV10", "starting_structure": "a calculated one from the Alexandria database"}, "values": {"filled_shells": {"Ag 4d": {"electrons_per_atom": 9.9, "centre_eV": -4.52, "lower_mark_eV": -5.3, "upper_mark_eV": -3.0}, "Bi 6s": {"electrons_per_atom": 2.0, "centre_eV": -11.23, "lower_mark_eV": -13.2, "upper_mark_eV": -6.1}, "Bi 6p": {"electrons_per_atom": 2.6, "centre_eV": -3.6, "lower_mark_eV": null, "upper_mark_eV": -1.3}, "Ge 4s": {"electrons_per_atom": 1.8, "centre_eV": -7.4, "lower_mark_eV": -11.7, "upper_mark_eV": -1.2}, "Ge 4p": {"electrons_per_atom": 2.2, "centre_eV": null, "lower_mark_eV": null, "upper_mark_eV": -1.3}, "Te 5s": {"electrons_per_atom": 1.8, "centre_eV": -11.18, "lower_mark_eV": -12.7, "upper_mark_eV": -6.8}, "Te 5p": {"electrons_per_atom": 4.3, "centre_eV": -2.72, "lower_mark_eV": -5.8, "upper_mark_eV": -0.8}}, "states_at_the_fermi_level_per_eV_per_atom": 0.055, "mean_states_per_eV_per_atom_in_ranges_from_the_fermi_level": {"−1.5 to 0 eV": 0.57, "−0.3 to 0 eV": 0.21, "0 to 0.3 eV": 0.082, "0 to 1.5 eV": 0.33}, "shares_at_the_fermi_level_percent": {"Te 5p": 59, "Bi 6p": 14, "Ge 4s": 11, "Ge 4p": 7, "Ag 4d": 3, "Te 5s": 1, "Bi 6s": 1, "the rest": 4}, "states_at_the_fermi_level_per_eV_per_atom_of_its_element": {"Ag 4d": 0.009, "Bi 6s": 0.002, "Bi 6p": 0.045, "Ge 4s": 0.035, "Ge 4p": 0.022, "Te 5s": 0.002, "Te 5p": 0.065}}, "ground_state": {"method": "r²SCAN+rVV10", "program": "our DFT code", "energy_above_hull_meV_per_atom": 91, "magnetic_order": "none"}, "notes_on_the_results": {"notes": ["Part of Ge 4p lies far down, among the s bands, which pull its lower mark down to −10.7 eV, and can pull its centre too, which comes out at −3.87 eV, so neither is given as a value.", "Part of Bi 6p lies far down, among the s bands, which pull its lower mark down to −8.8 eV, so that isn't given as a value.", "Within 1.5 eV of the Fermi level the density of states, per eV and atom and averaged over about 0.1 eV, is highest (0.94) at −0.95 eV. Within 1.5 eV of the Fermi level it is lowest (0.034) at +0.05 eV.", "The remaining notes are on the crystal's structure and ground state.", "Another structure of this formula, one from the Materials Project in space group Imm2, lies 28 meV per atom below the crystal.", "Spin–orbit coupling takes the ground state's density of states at the Fermi level from 0.05 to 0.26 per eV per atom."]}, "run_times": {"this_property": ["Our DFT code, r²SCAN+rVV10 single point with density of states (12 atoms, 84 k-points, 896-point k-mesh for the density of states): 83 s on 16 vCPUs (Intel Xeon)."]}}